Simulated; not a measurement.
{"property": "core-level binding energies and their shifts (XPS)", "surface": "bare Mo(110)", "species": "ZrCp(NMe2)3 ((cyclopentadienyl)tris(dimethylamido)zirconium), adsorbed whole. 3 of its N are each bonded to 1 Mo of the surface.", "structure_from": "r²SCAN+rVV10 in our DFT code relaxed it, after a search with a learned potential. It's the lowest structure found in which the adsorbate stays whole, and its reactions, which may lead lower, weren't searched for. In that functional it lies at -3.61 eV from the clean slab and the free adsorbate.", "series": ["Core levels after adsorption of compounds of Zr on bare Mo(110), changing the ligands", "Core levels after adsorption of ZrCp(NMe2)3 on the close-packed faces of bare metals, changing the metal", "Core levels after adsorption of ZrCp(NMe2)3 on the metals, nitrides and oxides that meet in selective deposition, changing the surface"], "slab": "The slab was cut from the bulk crystal, with 4 atomic layers. The lowest 2 are held at the bulk's places. Here its cell has 64 Mo, Zr, 11 C, 23 H and 3 N in all, on 1.12 nm², which makes 0.89 of the added species per nm².", "definition": "A binding energy is the energy that takes one electron out of that atom's core shell, with the other electrons relaxed and the nuclei held, as in the main line of an X-ray photoelectron spectrum (XPS). It counts from the Fermi level. For a shift from a gas, the clean face's work function is added. A shift is this line less the other, so that a positive one is a higher binding energy. Its initial-state part is the change in the depth of the shell's Kohn–Sham level without a hole, and its final-state part is the rest, which is negative where the hole is better screened. Satellites, multiplets and vibrations are left out.", "method": "Plane-wave PAW DFT in VASP 6.6.1, in r²SCAN, RPBE and PBEsol, all on that one structure, with a cutoff of 450 eV, real-space projectors, Gaussian smearing of 0.15 eV, a Γ-centred 3×3 mesh, and the Coulomb kernel cut off across the vacuum. The PAW files are Mo_sv, Zr_sv, C, H and N_GW. Each energy is the difference of two self-consistent total energies, with and without the hole (ΔSCF). The hole is spherical and has no spin, and the rest of the core is frozen. The runs have no spin. The electron goes to the Fermi level. Our own classical correction, for a charge and its mirror image with the calculated dipole, takes out the repulsion of the hole's periodic images. Charges are Bader's, from critic2, and count the hole's own. They're only a rough guide to a shift, since a hole makes its atom's basin swell, and the border between two atoms of one element moves easily. So a species' gain of Bader electrons overstates what the hole draws from the slab, most of all where its atom is bonded to the surface. A bond here is a distance within about 0.4 Å of the sum of two covalent radii.", "scale": "The calculation gives only differences, so each functional is made to match one measured line of each element, which no shift depends on: Zr 3d5/2 at 178.8 eV from the Fermi level in zirconium (as given by the X-Ray Data Booklet); N 1s at 405.52 eV in NH3 gas (as given by Jana and Herbert, 2023); C 1s at 290.84 eV in CH4 gas (as given by Wang and Chong, 2025); Mo 3d5/2 at 227.9 eV from the Fermi level in molybdenum (as given by the X-Ray Data Booklet).", "known_errors": "Our lab check was on faces of metals, clean and with atoms or small molecules. r²SCAN missed 19 measured shifts of the substrate's own top atoms by 0.07 eV on average, or 20% of their mean size (RPBE by 0.06 eV and PBEsol by 0.06 eV), and by 0.1 at most, and had the right sign in 15 of the 15 of 0.2 eV or more. It missed 34 binding energies by 0.20 eV on average, or 0.05% (RPBE by 0.26 eV and PBEsol by 0.27 eV), and by 0.7 at most. In a change of those from one species or surface to another it missed by 0.29 eV, or 23% of the changes' mean size. That met our own marks. It had no case like this one, with such a species on this sort of substrate, so these values' errors may be larger. A transition metal's own line in a compound is less sure: r²SCAN missed 6 measured shifts of Ti, Cr, Fe and Co between gases by 0.45 eV on average, or 18% (HSE06 by 0.30 eV). The scale of Zr is set in a metallic crystal, and carries over to other materials less well. On such scales r²SCAN's binding energies of gases were off from measurements by -0.1 to +0.1 eV for Sn, -1.2 to -0.3 eV for Ti, -1.1 to -0.3 eV for Cr, +0.3 to +0.4 eV for Fe and +0.2 to +0.9 eV for Co (at most 0.3%), and no other element was tested. A distance between such a line and another element's has that error too, and shifts between like compounds should be surer. On the molecules by which we chose the PAW files, r²SCAN's shifts differed on average from those of all-electron PySCF, whose whole core relaxes, by 0.05 eV for Zr (2%; 4 molecules; 0.05 eV in the final-state part alone), 0.04 eV for N (1%; 8 molecules; 0.02 eV in the final-state part alone), 0.05 eV for C (1%; 10 molecules; 0.03 eV in the final-state part alone) and 0.17 eV for Mo (3%; 4 molecules; 0.04 eV in the final-state part alone). In tests on Al, Cu or Ru, a line moved by 0.02 eV on average and 0.07 at most with the holes twice as far apart, at the same coverage (6 holes, in PBEsol); by 0.01 eV on average and 0.02 at most with a finer k-mesh (6 holes, in PBEsol); by 0.04 eV on average and 0.14 at most with a cutoff of 600 eV and exact projectors (6 holes, in r²SCAN). At the top of a tall species the holes' distance moved one by 0.11 eV. No thicker slab of a metal was tested. No shift of a surface species from a free molecule was checked against measurements, and such a one also has the error of the face's vacuum level. The lines are for this coverage, and include the field of the species in the other cells. In three PBEsol tests outside metals, a quarter of the coverage moved a line by 0.14 to 0.37 eV, or 14 to 27% of the species' change to the vacuum level. A line also depends on its structure: bonds 0.02 Å shorter moved one molecule's Hf 4f by 0.22 eV.", "substrate": {"about": "Its own lines are of a hole in a supercell of 64 atoms of the bulk crystal, at the slab's calculated lattice. The scales' crystals have lattices of their own, so even a pure metal's line can differ a little from the one that sets its scale.", "binding_energy_eV": {"Mo 3d5/2": {"r²SCAN": 227.9, "RPBE": 227.9, "PBEsol": 227.9}}, "clean_face's_work_function_eV": {"r²SCAN": 4.63, "RPBE": 4.45, "PBEsol": 4.74}, "work_function_with_the_species_in_r²SCAN_eV": 3.02}, "lines": [{"line": "Zr 3d5/2", "atom": "Zr1", "which_is": "Zr in ZrCp(NMe2)3, bonded to 3 N and 5 C", "atoms_like_it_with_itself": 1, "bond_lengths_ang": {"N": [2.24, 2.24, 2.24], "C": [2.63, 2.63, 2.64, 2.64, 2.65]}, "height_over_the_clean_face's_outermost_heavy_atom_ang": 2.9, "binding_energy_eV": {"r²SCAN": 180.33, "RPBE": 180.22, "PBEsol": 180.15}, "shifts": [{"from": "free ZrCp(NMe2)3's Zr bonded to 3 N and 5 C", "eV": {"r²SCAN": -0.5, "RPBE": -0.59, "PBEsol": -0.3}, "initial-state_part_in_r²SCAN_eV": 2.23, "final-state_part_in_r²SCAN_eV": -2.73}], "in_r²SCAN": {"bader_charge_without_and_with_the_hole_e": [2.02, 1.62], "species'_gain_of_bader_electrons_with_the_hole": 1.15, "correction_for_the_hole's_images_already_included_eV": 0.0}}, {"line": "N 1s", "atom": "N2", "which_is": "N in ZrCp(NMe2)3, bonded to 2 C and Zr, and to Mo of the surface", "atoms_like_it_with_itself": 3, "bond_lengths_ang": {"C": [1.46, 1.47], "Zr": [2.24], "surface Mo": [2.28]}, "height_over_the_clean_face's_outermost_heavy_atom_ang": 2.4, "binding_energy_eV": {"r²SCAN": 398.82, "RPBE": 398.82, "PBEsol": 398.95}, "shifts": [{"from": "free ZrCp(NMe2)3's N bonded to 2 C and Zr (the mean of 3 such atoms, at 402.79 eV in r²SCAN, which lie from 402.59 to 402.92)", "eV": {"r²SCAN": 0.66, "RPBE": 0.52, "PBEsol": 0.7}, "initial-state_part_in_r²SCAN_eV": 2.77, "final-state_part_in_r²SCAN_eV": -2.11}], "in_r²SCAN": {"bader_charge_without_and_with_the_hole_e": [-1.28, -1.22], "species'_gain_of_bader_electrons_with_the_hole": 0.64, "range_of_the_like_atoms'_initial-state_shifts_from_this_one_eV": [-0.02, 0.14], "correction_for_the_hole's_images_already_included_eV": -0.01}}, {"line": "C 1s", "atom": "C3", "which_is": "C in ZrCp(NMe2)3, bonded to 3 H and N", "atoms_like_it_with_itself": 6, "bond_lengths_ang": {"H": [1.09, 1.1, 1.12], "N": [1.46]}, "height_over_the_clean_face's_outermost_heavy_atom_ang": 2.8, "binding_energy_eV": {"r²SCAN": 285.67, "RPBE": 285.58, "PBEsol": 285.54}, "shifts": [{"from": "free ZrCp(NMe2)3's C bonded to 3 H and N", "eV": {"r²SCAN": -0.5, "RPBE": -0.71, "PBEsol": -0.52}, "initial-state_part_in_r²SCAN_eV": 2.06, "final-state_part_in_r²SCAN_eV": -2.56}], "in_r²SCAN": {"bader_charge_without_and_with_the_hole_e": [0.29, -0.81], "species'_gain_of_bader_electrons_with_the_hole": 0.62, "range_of_the_like_atoms'_initial-state_shifts_from_this_one_eV": [-0.14, 0.21], "correction_for_the_hole's_images_already_included_eV": -0.01}}, {"line": "C 1s", "atom": "C4", "which_is": "C in ZrCp(NMe2)3, bonded to H, 2 C and Zr", "atoms_like_it_with_itself": 5, "bond_lengths_ang": {"H": [1.08], "C": [1.41, 1.42], "Zr": [2.64]}, "height_over_the_clean_face's_outermost_heavy_atom_ang": 5.3, "doubt": "With a hole in every cell the work function is under 2 eV, so the species probably draws too many electrons. In one such test, putting the holes twice as far apart cut those by 30%, and the line by 0.11 eV. The hole draws much of an electron from the slab, although it lies over 4 Å above the surface. That state may be weak in a spectrum, whose main line would then lie higher.", "binding_energy_eV": {"r²SCAN": 285.21, "RPBE": 285.11, "PBEsol": 285.19}, "shifts": [{"from": "free ZrCp(NMe2)3's C bonded to H, 2 C and Zr", "eV": {"r²SCAN": 0.01, "RPBE": -0.18, "PBEsol": 0.03}, "initial-state_part_in_r²SCAN_eV": 1.71, "final-state_part_in_r²SCAN_eV": -1.7}], "in_r²SCAN": {"bader_charge_without_and_with_the_hole_e": [-0.17, -1.28], "species'_gain_of_bader_electrons_with_the_hole": 0.84, "range_of_the_like_atoms'_initial-state_shifts_from_this_one_eV": [-0.07, 0.03], "correction_for_the_hole's_images_already_included_eV": -0.07}}, {"line": "Mo 3d5/2", "atom": "Mo5", "which_is": "surface Mo bonded to 10 Mo, and to N of the species", "atoms_like_it_with_itself": 3, "bond_lengths_ang": {"Mo": "2.65 to 3.23", "species N": [2.28]}, "height_over_the_clean_face's_outermost_heavy_atom_ang": 0.2, "binding_energy_eV": {"r²SCAN": 227.85, "RPBE": 227.83, "PBEsol": 227.84}, "shifts": [{"from": "the substrate's own line", "eV": {"r²SCAN": -0.05, "RPBE": -0.06, "PBEsol": -0.06}, "initial-state_part_in_r²SCAN_eV": 0.06, "final-state_part_in_r²SCAN_eV": -0.11}], "in_r²SCAN": {"bader_charge_without_and_with_the_hole_e": [0.17, -0.28], "range_of_the_like_atoms'_initial-state_shifts_from_this_one_eV": [-0.07, 0.0], "correction_for_the_hole's_images_already_included_eV": 0.0}}], "agreement_of_the_functionals": {"shifts_whose_sign_they_agree_on": 3, "shifts_whose_sign_they_disagree_on": 0, "other_shifts_within_0.1_eV_of_zero_in_one_or_more": 2, "their_mean_span": "0.18 eV, or 54% of the shifts' mean size"}, "clean_face's_top_atoms'_binding_energies_in_r²SCAN_eV": ["Mo bonded to 10 Mo, 0.0 Å deep: 227.71", "Mo bonded to 14 Mo, 2.1 Å deep: 228.03"], "structure": {"about": "In Å, with z along the outward normal. The atoms with lines are numbered, and the rest of the species and the slab's nearest atoms follow.", "cell_ang": [[10.891, 0.0, 0.0], [-3.63, 10.268, 0.0], [0.0, 0.0, 22.0]], "atoms": ["Zr1 0.00 0.00 0.00", "N2 1.98 0.95 -0.44", "C3 0.84 -3.07 -0.03", "C4 0.40 -0.97 2.42", "Mo5 1.48 0.89 -2.66", "C -1.13 0.71 2.29", "C 0.15 1.30 2.28", "C 1.09 0.25 2.38", "C -0.99 -0.68 2.35", "H -2.07 1.25 2.29", "H 0.36 2.35 2.25", "H 2.16 0.37 2.46", "H 0.84 -1.95 2.53", "H -1.80 -1.40 2.40", "C -1.75 2.65 -0.17", "N -1.78 1.24 -0.55", "C -3.11 0.74 -0.20", "H -2.53 3.24 -0.74", "H -2.04 2.81 0.88", "H -0.77 3.10 -0.33", "H -3.91 1.29 -0.78", "H -3.39 0.95 0.84", "H -3.20 -0.33 -0.38", "N -0.25 -2.18 -0.43", "C -1.48 -2.82 0.07", "H 0.78 -4.05 -0.57", "H 1.82 -2.65 -0.25", "H 0.78 -3.34 1.03", "H -2.36 -2.21 -0.12", "H -1.63 -3.79 -0.43", "H -1.41 -3.03 1.14", "C 2.17 2.32 0.06", "C 3.19 0.23 -0.07", "H 3.04 2.79 -0.42", "H 2.36 2.32 1.15", "H 1.30 2.96 -0.15", "H 4.09 0.63 -0.61", "H 3.44 0.36 0.99", "H 3.12 -0.84 -0.30", "Mo -3.97 0.86 -2.89", "Mo -2.14 3.45 -2.89", "Mo -1.17 0.83 -2.68", "Mo -0.35 -1.70 -2.66", "Mo 4.23 0.84 -2.89", "Mo 0.61 -4.28 -2.89", "Mo 5.14 5.98 -2.88", "Mo 3.33 3.43 -2.88", "Mo 0.60 3.45 -2.91", "Mo 2.39 -1.70 -2.91", "Mo 2.41 2.14 -5.00", "Mo 0.56 -0.41 -5.01", "Mo -3.06 -1.73 -2.91", "Mo 6.02 3.44 -2.88", "Mo -0.30 2.13 -4.99", "Mo 3.29 -0.41 -4.99", "Mo -5.76 -1.74 -2.89", "Mo -0.29 6.00 -2.88"]}, "run_times": ["the ground state of a slab in VASP, in PBEsol and then RPBE and then r²SCAN (102 atoms): 1,989 s on 16 vCPUs (AMD EPYC).", "a core hole of a slab in VASP, in PBEsol and then RPBE and then r²SCAN, 5 runs (102 atoms): 2,932 to 5,158 s each on 16 vCPUs (AMD EPYC)."]}